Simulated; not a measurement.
{"material": "Sn(100) on SiO₂(100) (rutile structure)", "family": "metal films on oxides and halides", "design": {"metal": "Sn(100)", "substrate": "r-SiO2(100)"}, "interface": "Sn(100) on SiO₂(100) (rutile structure)", "metal_structure": "β-tin", "model": "A clean film on a clean face, at 0 K. It is strained to a common cell with at least six of its atoms to a layer, and never to a smaller one or a multiple of that, even where the two lattices match, so it usually meets the face at many different sites. The work of adhesion is the work to part them, or twice the metal's surface energy if that is less. The contact angle follows from it by the Young–Dupré equation.", "method": "r²SCAN+rVV10 with PAW at 450 eV, in the DFT code. The learned potential PET-MAD searched for the face's reconstruction and the film's placing, and DFT relaxed the lowest that it found, with the ceramic's lower half held and the film's outer layers rigid. There is no dipole correction. Each material's crystal and surface energy, and an insulator's band edges, were calculated once beforehand, and aren't among this design's timed runs.", "check_against_measurements": {"summary": "The work of adhesion was compared with published wetting, mostly read at second hand (Harding 1970, Ogino 1973, Li 1992, Gladkikh 2015, and others). Nearly all is of liquid drops, whose works were divided by 0.78, the median ratio of the liquids' measured tensions to the calculated surface energies. On 46 pairs, changes were 0.73 J/m² off, against 0.84 for predicting none, but changes of substrate alone were no better than predicting none, and Fe, Co and Ni on silica came out about 1 J/m² too low. So the least change is supported only for a change of metal. A single contact angle, fitted to all pairs, does better, at 0.60. Pairs that reacted in the laboratory were left out, though some are allowed here, such as Ti on MgO. The angle was not scored, and the height and the barrier are unchecked. Three pairs that were found later, on Y₂O₃ and BaTiO₃, were missed by 0.4 to 0.6 J/m², and leave those figures nearly as they are. Only 16 of the listed crystals were compared, so the rest are unchecked, as are films of Sb, Bi and compounds.", "properties": {"work of adhesion": {"bar": "missed, with an error in a change of 0.73 J/m² where at most 0.45 was allowed, and 73% of signs right where 80% were needed", "least_change_taken_as_resolved": "0.8 J/m²"}}, "failed": {"a work of adhesion's change between two substrates": "an error in a change of 0.68 J/m², against a bar of 0.45 and 0.60 for predicting no change"}}, "caution": "Some of these results are doubtful; see the notes after them.", "work_of_adhesion_J_per_m2": 0.27, "work_to_part_J_per_m2": 0.27, "work_to_part_before_sides_relax_J_per_m2": 0.27, "work_to_part_by_PET_MAD_J_per_m2": 0.2, "given_back_as_sides_relax_J_per_m2": {"film": 0.0, "ceramic": 0.0}, "contact_angle_degrees": 124, "metal_surface_energy_J_per_m2": 0.59, "ceramic_surface_energy_mean_of_both_faces_J_per_m2": 1.63, "in_the_top_angstrom_of_a_cell_of_the_bare_face": "1 O and 1 Si", "area_angstrom2": 78.0, "film_principal_strains": [0.0491, 0.0038], "angle_as_laid_between_film_shortest_in_plane_bond_and_face_shortest_repeat_degrees": 4.7, "k_mesh": [4, 2, 1], "electron_barrier_with_HSE06_edges_eV": 2.05, "ceramic_HSE06_gap_on_its_mesh_eV": 7.74, "barrier_range_over_the_middle_atoms_eV": 0.05, "barrier_definition": "The bulk's HSE06 conduction edge, lined up on the electrostatic potential at the slab's middle atoms, less the slab's r²SCAN+rVV10 Fermi level. The range is the span of those atoms' line-ups. That span is between single sites of a thin, relaxed slab, and isn't the mean's error. In 173 test designs the innermost atoms alone moved the mean by at most about 0.25 eV.", "bulk_HSE06_and_r2SCAN_edges_seconds_on_16_CPUs": 4, "crystals": ["SiO₂ is indexed in P42/mnm, with a = 4.175 Å, c = 2.668 Å, as DFT relaxed it. It started from the Crystallography Open Database's entry 9005796, which PET-MAD relaxed first."], "structure_relaxed_by_PET_MAD": {"cell_angstrom": [[-4.175, -5.336, 0.0], [8.351, -8.004, 0.0], [0.0, 0.0, 30.777]], "elements": ["O", "O", "O", "O", "O", "O", "O", "Si", "Si", "Si", "Si", "Si", "Si", "Si", "O", "O", "O", "O", "O", "O", "O", "O", "O", "O", "O", "O", "O", "O", "Si", "Si", "Si", "Si", "Si", "Si", "Si", "O", "O", "O", "O", "O", "O", "O", "O", "O", "O", "O", "O", "O", "O", "Si", "Si", "Si", "Si", "Si", "Si", "Si", "O", "O", "O", "O", "O", "O", "O", "O", "O", "O", "O", "O", "O", "O", "Si", "Si", "Si", "Si", "Si", "Si", "Si", "O", "O", "O", "O", "O", "O", "O", "Sn", "Sn", "Sn", "Sn", "Sn", "Sn", "Sn", "Sn", "Sn", "Sn", "Sn", "Sn", "Sn", "Sn", "Sn", "Sn", "Sn", "Sn", "Sn", "Sn", "Sn", "Sn", "Sn", "Sn", "Sn", "Sn", "Sn", "Sn", "Sn", "Sn", "Sn", "Sn"], "positions_angstrom": [[0.577, -9.339, 5.5], [0.577, -6.671, 5.5], [0.577, -1.336, 5.5], [0.577, -4.003, 5.5], [4.752, -12.007, 5.5], [4.752, -9.339, 5.5], [4.752, -6.671, 5.5], [4.276, -10.673, 6.406], [4.276, -8.005, 6.406], [0.1, -8.005, 6.406], [4.276, -5.337, 6.406], [0.1, -5.337, 6.406], [0.1, -2.669, 6.406], [-4.075, -5.337, 6.406], [3.252, -9.338, 7.15], [3.252, -6.67, 7.15], [-0.924, -6.67, 7.15], [3.252, -4.002, 7.15], [-0.924, -4.002, 7.15], [-0.924, -1.334, 7.15], [3.252, -12.006, 7.15], [5.412, -5.336, 7.694], [1.236, -8.004, 7.694], [1.236, -2.668, 7.694], [1.236, -5.336, 7.694], [-2.939, -5.336, 7.694], [5.412, -10.672, 7.694], [5.412, -8.004, 7.694], [2.095, -9.338, 8.477], [2.095, -6.67, 8.477], [-2.08, -6.67, 8.477], [2.095, -4.002, 8.477], [-2.08, -4.002, 8.477], [6.271, -9.338, 8.477], [6.271, -6.67, 8.477], [2.899, -10.672, 9.29], [2.899, -8.004, 9.29], [-1.277, -8.004, 9.29], [2.899, -5.336, 9.29], [-1.277, -5.336, 9.29], [-1.277, -2.668, 9.29], [7.074, -8.004, 9.29], [0.813, -9.339, 9.797], [0.813, -6.671, 9.796], [0.811, -1.334, 9.795], [0.812, -4.003, 9.795], [4.986, -12.005, 9.796], [4.987, -9.337, 9.797], [4.988, -6.67, 9.798], [4.164, -10.671, 10.57], [4.163, -8.003, 10.571], [-0.01, -8.005, 10.573], [4.164, -5.336, 10.572], [-0.008, -5.337, 10.572], [-0.009, -2.669, 10.571], [-4.185, -5.336, 10.57], [3.303, -9.338, 11.379], [3.304, -6.67, 11.378], [-0.872, -6.67, 11.377], [3.304, -4.003, 11.377], [-0.873, -4.002, 11.378], [-0.873, -1.333, 11.378], [3.303, -12.005, 11.379], [5.319, -5.336, 11.94], [1.143, -8.004, 11.938], [1.142, -2.667, 11.932], [1.142, -5.335, 11.935], [-3.034, -5.336, 11.933], [5.317, -10.671, 11.935], [5.318, -8.003, 11.939], [2.159, -9.332, 12.647], [2.161, -6.667, 12.65], [-2.016, -6.672, 12.643], [2.161, -4.002, 12.646], [-2.018, -4.004, 12.641], [6.332, -9.337, 12.64], [6.333, -6.665, 12.643], [2.645, -10.67, 13.589], [2.648, -8.003, 13.587], [2.642, -2.668, 13.584], [2.646, -5.335, 13.587], [-1.537, -5.336, 13.585], [-1.538, -2.667, 13.586], [6.817, -8.002, 13.587], [1.369, -3.647, 16.751], [-1.755, -2.974, 16.671], [4.519, -4.319, 16.732], [3.478, -10.333, 16.644], [0.782, -6.64, 16.736], [-2.356, -5.963, 16.72], [3.922, -7.31, 16.72], [7.041, -7.977, 16.645], [-0.916, -6.28, 19.433], [0.114, -0.275, 19.419], [2.225, -6.958, 19.434], [5.357, -7.623, 19.43], [-0.053, -3.342, 19.441], [5.181, -10.685, 19.415], [3.091, -4.017, 19.436], [2.069, -10.029, 19.407], [0.953, -3.564, 22.343], [-2.179, -2.897, 22.343], [4.084, -4.231, 22.343], [3.04, -10.234, 22.343], [1.214, -6.732, 22.343], [-1.918, -6.065, 22.343], [4.345, -7.399, 22.343], [7.477, -8.066, 22.343], [-1.135, -6.232, 25.277], [-0.091, -0.229, 25.277], [1.996, -6.899, 25.277], [5.128, -7.566, 25.277], [0.17, -3.398, 25.277], [5.389, -10.734, 25.277], [3.301, -4.065, 25.277], [2.258, -10.067, 25.277]]}, "structure_relaxed_by_DFT": {"cell_angstrom": [[-4.175, -5.336, 0.0], [8.351, -8.004, 0.0], [0.0, 0.0, 30.777]], "elements": ["O", "O", "O", "O", "O", "O", "O", "Si", "Si", "Si", "Si", "Si", "Si", "Si", "O", "O", "O", "O", "O", "O", "O", "O", "O", "O", "O", "O", "O", "O", "Si", "Si", "Si", "Si", "Si", "Si", "Si", "O", "O", "O", "O", "O", "O", "O", "O", "O", "O", "O", "O", "O", "O", "Si", "Si", "Si", "Si", "Si", "Si", "Si", "O", "O", "O", "O", "O", "O", "O", "O", "O", "O", "O", "O", "O", "O", "Si", "Si", "Si", "Si", "Si", "Si", "Si", "O", "O", "O", "O", "O", "O", "O", "Sn", "Sn", "Sn", "Sn", "Sn", "Sn", "Sn", "Sn", "Sn", "Sn", "Sn", "Sn", "Sn", "Sn", "Sn", "Sn", "Sn", "Sn", "Sn", "Sn", "Sn", "Sn", "Sn", "Sn", "Sn", "Sn", "Sn", "Sn", "Sn", "Sn", "Sn", "Sn"], "positions_angstrom": [[0.577, -9.339, 5.5], [0.577, -6.671, 5.5], [0.577, -1.336, 5.5], [0.577, -4.003, 5.5], [4.752, -12.007, 5.5], [4.752, -9.339, 5.5], [4.752, -6.671, 5.5], [4.276, -10.673, 6.406], [4.276, -8.005, 6.406], [0.1, -8.005, 6.406], [4.276, -5.337, 6.406], [0.1, -5.337, 6.406], [0.1, -2.669, 6.406], [-4.075, -5.337, 6.406], [3.252, -9.338, 7.15], [3.252, -6.67, 7.15], [-0.924, -6.67, 7.15], [3.252, -4.002, 7.15], [-0.924, -4.002, 7.15], [-0.924, -1.334, 7.15], [3.252, -12.006, 7.15], [5.412, -5.336, 7.694], [1.236, -8.004, 7.694], [1.236, -2.668, 7.694], [1.236, -5.336, 7.694], [-2.939, -5.336, 7.694], [5.412, -10.672, 7.694], [5.412, -8.004, 7.694], [2.095, -9.338, 8.477], [2.095, -6.67, 8.477], [-2.08, -6.67, 8.477], [2.095, -4.002, 8.477], [-2.08, -4.002, 8.477], [6.271, -9.338, 8.477], [6.271, -6.67, 8.477], [2.899, -10.672, 9.29], [2.899, -8.004, 9.29], [-1.277, -8.004, 9.29], [2.899, -5.336, 9.29], [-1.277, -5.336, 9.29], [-1.277, -2.668, 9.29], [7.074, -8.004, 9.29], [0.815, -9.338, 9.774], [0.816, -6.67, 9.774], [0.815, -1.334, 9.774], [0.816, -4.002, 9.774], [4.99, -12.006, 9.773], [4.989, -9.338, 9.773], [4.99, -6.67, 9.774], [4.179, -10.671, 10.579], [4.178, -8.004, 10.58], [0.005, -8.004, 10.581], [4.179, -5.336, 10.58], [0.006, -5.336, 10.581], [0.006, -2.668, 10.58], [-4.17, -5.336, 10.579], [3.314, -9.338, 11.356], [3.314, -6.67, 11.356], [-0.859, -6.669, 11.355], [3.316, -4.002, 11.356], [-0.859, -4.001, 11.355], [-0.859, -1.334, 11.354], [3.315, -12.006, 11.355], [5.332, -5.337, 11.914], [1.156, -8.004, 11.915], [1.157, -2.667, 11.916], [1.157, -5.336, 11.916], [-3.019, -5.335, 11.913], [5.331, -10.672, 11.911], [5.33, -8.004, 11.912], [2.181, -9.337, 12.651], [2.183, -6.669, 12.654], [-1.99, -6.671, 12.65], [2.186, -4.002, 12.654], [-1.993, -4.003, 12.646], [6.357, -9.337, 12.645], [6.357, -6.67, 12.647], [2.675, -10.674, 13.549], [2.678, -8.005, 13.548], [2.681, -2.667, 13.547], [2.68, -5.336, 13.55], [-1.499, -5.334, 13.548], [-1.504, -2.668, 13.547], [6.85, -8.005, 13.544], [1.434, -3.653, 16.767], [-1.673, -2.99, 16.793], [4.58, -4.33, 16.739], [3.559, -10.346, 16.757], [0.72, -6.631, 16.737], [-2.422, -5.953, 16.787], [3.853, -7.304, 16.748], [6.974, -7.963, 16.834], [-0.904, -6.282, 19.441], [0.139, -0.278, 19.474], [2.202, -6.946, 19.421], [5.326, -7.611, 19.447], [-0.033, -3.348, 19.453], [5.169, -10.682, 19.457], [3.098, -4.021, 19.426], [2.042, -10.021, 19.428], [0.954, -3.564, 22.362], [-2.178, -2.897, 22.362], [4.085, -4.231, 22.362], [3.041, -10.234, 22.362], [1.215, -6.732, 22.362], [-1.917, -6.065, 22.362], [4.346, -7.399, 22.362], [7.478, -8.066, 22.362], [-1.134, -6.232, 25.296], [-0.09, -0.229, 25.296], [1.997, -6.899, 25.296], [5.129, -7.566, 25.296], [0.171, -3.398, 25.296], [5.39, -10.734, 25.296], [3.302, -4.065, 25.296], [2.258, -10.067, 25.296]]}, "notes_on_the_results": {"known_limit": "The work to part is the strained film's, while the metal's surface energy is the unstrained one. The contact angle, the cap on the work of adhesion and any interface energy therefore mix the two, and may be biased where the strain changes the film's area by over 5%, as it does in this cell. The size of that bias wasn't calculated. ", "warnings": ["The first layer's atoms have moved sideways against one another by 0.5 Å in rms, so that layer has turned or rearranged under the rest of the film, and the results are for that structure. In PET-MAD this placing takes 0.20 J/m² to part, against a median of 0.20 for all 16."]}, "run_times": ["search of a film's placings with PET-MAD (116 atoms): 52 s on 16 vCPUs (AMD EPYC).", "r²SCAN+rVV10 relaxation of a slab, 5 runs (32 to 116 atoms): 33 to 376 s each on 16 vCPUs (AMD EPYC).", "r²SCAN+rVV10 levels of a slab (116 atoms): 64 s on 16 vCPUs (Intel Xeon)."]}